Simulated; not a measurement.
{"material": "amorphous Hf₀.₈Si₀.₂O₂ on Si₃Ge", "family": "amorphous insulators on silicon, germanium and other cubic channels", "design": {"channel": "Si3Ge", "host": "Hf", "guest": "Si", "share": 0.2, "nitrogen": 0}, "what": "one cell of amorphous Hf₀.₈Si₀.₂O₂", "formula": "Hf28O70Si7", "method": "Quenched from the melt with the learned potential PET-MAD, which also gave the vibrations, and relaxed with its cell in r²SCAN (our DFT code). The gap with vibrations is from one snapshot, so its difference from the gap at rest is noisy. A gap is at Γ. It passes over one filled level for every 20 anions, and up to as many empty ones that are spread over fewer than ten atoms. The optical permittivity is from r²SCAN in VASP.", "check_against_measurements": {"summary": "This method failed its check, against internal photoemission from one group on 12 channels and photoemission from seven groups on silicon. Between channels, a change in the insulator's conduction edge over the channel's valence edge was 0.68 eV off (root mean square), where 0.5 was allowed and predicting no change gives 0.70. A change of insulator was 0.69 eV off for electrons, against 0.64, and 0.87 for holes, against 0.92. Without silica, both were about twice as far off as predicting no change. Against internal photoemission, the conduction edges of insulators other than silica lay 0.5 eV too low on silicon, on average, and 0.5 eV too high on germanium. Barriers for holes were 0.7 eV too high on average, and Al₂O₃'s and HfO₂'s on silicon 0.9 to 2.3 eV too high. Nine of the alloy channels weren't compared, SiGe among them. The channel's gap, which the barrier for electrons subtracts, is unchecked, as are the density, the permittivity and the bonds.", "properties": {}}, "caveats": ["By our own rule, a cell is partly crystallised if its cations' strongest Bragg peak is over half a perfect crystal's. Glassy ones have 0.15 to 0.4 of it, and some lie between.", "The hybrid's gaps of these glasses can miss those of real films by about 2 eV either way. Silica's is 9.9 eV against a measured 8.9 (Afanas'ev and Stesmans, 2000)."], "quench_ps": 14.1, "partly_crystallised": false, "density_g_cm3": 7.27, "optical_permittivity_zz": 3.498, "gap_ev": {"r2scan": 4.672, "hse06": 5.751, "dielectric_dependent_pbe0": 6.853, "dielectric_dependent_pbe0_with_vibrations": 6.481}, "cations": {"Hf": {"anions_around": 6.429, "median_bond_angstrom": 2.122}, "Si": {"anions_around": 4.143, "median_bond_angstrom": 1.64}}, "largest_force_left_ev_angstrom": 0.015, "structure_from_learned_potential": {"lattice_angstrom": [[11.337, 0.0, 0.0], [0.0, 11.337, 0.0], [0.0, 0.0, 11.337]], "sites_fractional": [["Hf", 0.4072, 0.0548, 0.6535], ["O", 0.9796, 0.2252, 0.0098], ["Hf", 0.592, 0.5476, 0.2876], ["Si", 0.384, 0.7438, 0.758], ["Hf", 0.7934, 0.8949, 0.8856], ["O", 0.9336, 0.3161, 0.4402], ["O", 0.4648, 0.9609, 0.4965], ["Hf", 0.9714, 0.8529, 0.1474], ["Si", 0.9497, 0.4449, 0.4993], ["O", 0.6994, 0.7207, 0.2791], ["Hf", 0.5095, 0.6719, 0.9735], ["O", 0.7473, 0.6084, 0.7296], ["O", 0.8247, 0.7096, 0.5247], ["O", 0.8184, 0.0664, 0.2924], ["O", 0.4452, 0.1051, 0.9837], ["O", 0.3128, 0.0128, 0.3409], ["O", 0.5679, 0.4603, 0.6432], ["Hf", 0.3513, 0.5051, 0.1172], ["O", 0.051, 0.4901, 0.589], ["O", 0.7923, 0.8693, 0.709], ["O", 0.8639, 0.5695, 0.9052], ["Hf", 0.6733, 0.5689, 0.564], ["O", 0.1144, 0.2156, 0.6063], ["Hf", 0.1811, 0.6195, 0.6388], ["Hf", 0.2044, 0.0612, 0.1995], ["O", 0.4196, 0.8606, 0.6815], ["Si", 0.0979, 0.0748, 0.6147], ["O", 0.6018, 0.3209, 0.8787], ["O", 0.6873, 0.7374, 0.9281], ["O", 0.884, 0.0444, 0.9244], ["O", 0.3091, 0.9192, 0.1202], ["O", 0.2665, 0.4663, 0.684], ["O", 0.8987, 0.8416, 0.313], ["O", 0.7308, 0.9154, 0.4734], ["Hf", 0.2423, 0.296, 0.7031], ["O", 0.6527, 0.9787, 0.9266], ["O", 0.7043, 0.2045, 0.0472], ["Hf", 0.4576, 0.7735, 0.5128], ["Hf", 0.2684, 0.7733, 0.2077], ["O", 0.0912, 0.5724, 0.9834], ["O", 0.5356, 0.62, 0.4398], ["O", 0.3999, 0.5322, 0.9475], ["Hf", 0.179, 0.8906, 0.4474], ["Hf", 0.5918, 0.1367, 0.8955], ["O", 0.3537, 0.6747, 0.6105], ["Hf", 0.3259, 0.9638, 0.9426], ["O", 0.0427, 0.0461, 0.7415], ["O", 0.7885, 0.4558, 0.11], ["Hf", 0.9221, 0.5303, 0.7375], ["O", 0.0266, 0.4503, 0.1482], ["O", 0.2141, 0.0998, 0.0197], ["O", 0.8031, 0.9282, 0.1187], ["O", 0.4096, 0.81, 0.9013], ["Si", 0.0752, 0.5927, 0.1288], ["Hf", 0.7231, 0.9132, 0.2933], ["O", 0.1275, 0.8864, 0.2754], ["O", 0.9959, 0.3989, 0.813], ["O", 0.2204, 0.9983, 0.5848], ["O", 0.2442, 0.7113, 0.7899], ["O", 0.8966, 0.2476, 0.2224], ["Hf", 0.8518, 0.1158, 0.0998], ["O", 0.1003, 0.1496, 0.306], ["O", 0.3213, 0.2008, 0.1849], ["O", 0.5539, 0.1004, 0.7323], ["Hf", 0.0618, 0.3758, 0.9712], ["Hf", 0.0946, 0.7421, 0.9038], ["O", 0.1301, 0.7445, 0.5201], ["O", 0.0267, 0.0181, 0.1102], ["O", 0.4969, 0.1576, 0.3666], ["O", 0.963, 0.5263, 0.3809], ["O", 0.3783, 0.3129, 0.8326], ["Hf", 0.6428, 0.3828, 0.0499], ["O", 0.8344, 0.4665, 0.5846], ["Hf", 0.4588, 0.288, 0.2584], ["Hf", 0.3202, 0.2434, 0.9895], ["O", 0.2304, 0.3883, 0.048], ["Hf", 0.8564, 0.6762, 0.3507], ["O", 0.9585, 0.6584, 0.1915], ["Hf", 0.9509, 0.149, 0.3796], ["O", 0.1548, 0.9106, 0.9094], ["O", 0.0203, 0.0249, 0.4996], ["O", 0.7429, 0.5171, 0.3774], ["Hf", 0.0617, 0.0829, 0.912], ["O", 0.204, 0.589, 0.201], ["O", 0.3589, 0.2145, 0.6066], ["Si", 0.4557, 0.0213, 0.3648], ["O", 0.4863, 0.6453, 0.7883], ["O", 0.4152, 0.4593, 0.2842], ["O", 0.3239, 0.7852, 0.3826], ["O", 0.3085, 0.0625, 0.7989], ["O", 0.4589, 0.3417, 0.0794], ["O", 0.9386, 0.8072, 0.9621], ["O", 0.1236, 0.7531, 0.0895], ["Hf", 0.8826, 0.414, 0.2449], ["O", 0.1622, 0.2506, 0.8713], ["O", 0.5473, 0.9452, 0.2842], ["Hf", 0.4912, 0.447, 0.7998], ["O", 0.6289, 0.526, 0.9129], ["O", 0.6217, 0.7512, 0.5936], ["O", 0.3935, 0.6896, 0.1175], ["Si", 0.7481, 0.8244, 0.5809], ["O", 0.621, 0.3639, 0.2415], ["O", 0.5607, 0.5556, 0.1149], ["Si", 0.7358, 0.614, 0.8727], ["O", 0.0365, 0.6634, 0.7479]]}, "structure_after_r2scan": {"lattice_angstrom": [[11.209, 0.034, -0.093], [0.034, 11.385, -0.174], [-0.093, -0.174, 11.305]], "sites_fractional": [["Hf", 0.3976, 0.0633, 0.6577], ["O", 0.9703, 0.2261, 0.0017], ["Hf", 0.5937, 0.55, 0.286], ["Si", 0.3897, 0.7485, 0.7587], ["Hf", 0.7896, 0.8853, 0.8884], ["O", 0.9308, 0.322, 0.4325], ["O", 0.4648, 0.968, 0.5018], ["Hf", 0.975, 0.8525, 0.147], ["Si", 0.9599, 0.4491, 0.4915], ["O", 0.6982, 0.7179, 0.2749], ["Hf", 0.5136, 0.6676, 0.9728], ["O", 0.7607, 0.6101, 0.735], ["O", 0.829, 0.7115, 0.5231], ["O", 0.8146, 0.0664, 0.2937], ["O", 0.4484, 0.1062, 0.9884], ["O", 0.31, 0.0178, 0.3471], ["O", 0.575, 0.4631, 0.6431], ["Hf", 0.3512, 0.5055, 0.1141], ["O", 0.0705, 0.4844, 0.5789], ["O", 0.7991, 0.8707, 0.7108], ["O", 0.8657, 0.5236, 0.9019], ["Hf", 0.6774, 0.5712, 0.5666], ["O", 0.0944, 0.2163, 0.6042], ["Hf", 0.1903, 0.6227, 0.6356], ["Hf", 0.2051, 0.0659, 0.2026], ["O", 0.4222, 0.8654, 0.685], ["Si", 0.0886, 0.0756, 0.6132], ["O", 0.5816, 0.3149, 0.8784], ["O", 0.7012, 0.72, 0.9389], ["O", 0.8795, 0.036, 0.9243], ["O", 0.3152, 0.9248, 0.126], ["O", 0.2907, 0.4744, 0.6892], ["O", 0.8978, 0.8413, 0.3122], ["O", 0.7278, 0.9119, 0.4737], ["Hf", 0.2181, 0.312, 0.7081], ["O", 0.6432, 0.9668, 0.92], ["O", 0.7035, 0.2034, 0.0413], ["Hf", 0.4624, 0.7811, 0.5149], ["Hf", 0.2718, 0.7784, 0.2056], ["O", 0.0879, 0.5735, 0.9885], ["O", 0.5408, 0.6247, 0.4403], ["O", 0.397, 0.5318, 0.9434], ["Hf", 0.1774, 0.8913, 0.4483], ["Hf", 0.5934, 0.1313, 0.8952], ["O", 0.3599, 0.6798, 0.608], ["Hf", 0.329, 0.9629, 0.9484], ["O", 0.0348, 0.0456, 0.7385], ["O", 0.7779, 0.461, 0.1153], ["Hf", 0.9357, 0.5257, 0.7354], ["O", 0.0179, 0.4449, 0.1484], ["O", 0.2121, 0.098, 0.0226], ["O", 0.8017, 0.9248, 0.1159], ["O", 0.4154, 0.8101, 0.9046], ["Si", 0.0706, 0.5797, 0.1332], ["Hf", 0.7228, 0.9139, 0.2925], ["O", 0.1257, 0.8883, 0.2766], ["O", 0.0479, 0.4087, 0.7959], ["O", 0.2153, 0.0022, 0.5879], ["O", 0.249, 0.7146, 0.7886], ["O", 0.8939, 0.2433, 0.2208], ["Hf", 0.8508, 0.112, 0.0985], ["O", 0.0989, 0.1524, 0.3112], ["O", 0.319, 0.2039, 0.1886], ["O", 0.5514, 0.1062, 0.7293], ["Hf", 0.0584, 0.3737, 0.9688], ["Hf", 0.101, 0.7433, 0.9069], ["O", 0.1335, 0.745, 0.5205], ["O", 0.0241, 0.0201, 0.1123], ["O", 0.4934, 0.1639, 0.3731], ["O", 0.9676, 0.5287, 0.3746], ["O", 0.3582, 0.3173, 0.8335], ["Hf", 0.6337, 0.3795, 0.0448], ["O", 0.8475, 0.4737, 0.5807], ["Hf", 0.4574, 0.2924, 0.2631], ["Hf", 0.3179, 0.2387, 0.9855], ["O", 0.2249, 0.3861, 0.0469], ["Hf", 0.8585, 0.6779, 0.3482], ["O", 0.9649, 0.6636, 0.1891], ["Hf", 0.9492, 0.1514, 0.3822], ["O", 0.1557, 0.9119, 0.9046], ["O", 0.0147, 0.0205, 0.4952], ["O", 0.7459, 0.5168, 0.3769], ["Hf", 0.0591, 0.0793, 0.9099], ["O", 0.2024, 0.5923, 0.1992], ["O", 0.3359, 0.2193, 0.6174], ["Si", 0.4546, 0.0274, 0.3709], ["O", 0.4883, 0.6452, 0.7879], ["O", 0.4149, 0.4648, 0.2844], ["O", 0.3266, 0.7907, 0.3841], ["O", 0.3112, 0.0621, 0.8087], ["O", 0.4531, 0.3411, 0.0822], ["O", 0.9404, 0.7994, 0.9602], ["O", 0.1345, 0.7703, 0.0838], ["Hf", 0.8706, 0.4084, 0.2477], ["O", 0.1546, 0.239, 0.8723], ["O", 0.5454, 0.9499, 0.2879], ["Hf", 0.472, 0.4477, 0.7879], ["O", 0.6265, 0.5179, 0.9068], ["O", 0.6264, 0.7524, 0.601], ["O", 0.3954, 0.69, 0.1165], ["Si", 0.7521, 0.8254, 0.5819], ["O", 0.622, 0.3621, 0.2427], ["O", 0.5542, 0.5488, 0.1119], ["Si", 0.7429, 0.5948, 0.8764], ["O", 0.04, 0.6618, 0.746]]}, "run_times": ["r²SCAN and HSE06 on the channel's crystal in our DFT code (8 atoms): 120 s on 16 vCPUs (Intel Xeon).", "melt, quench and vibrations of the glass with PET-MAD, 6 runs (105 atoms): 2,193 to 2,435 s each on 4 vCPUs (AMD EPYC).", "r²SCAN relaxation of the glass in our DFT code, 6 runs (105 atoms): 224 to 977 s each on 16 vCPUs (AMD EPYC, Intel Xeon).", "levels of the glass in our DFT code, once with HSE06 and twice with dielectric-dependent PBE0, 6 runs (105 atoms): 405 to 776 s each on 16 vCPUs (AMD EPYC, Intel Xeon).", "melt and quench of the insulator on the channel with PET-MAD, 10 runs (224 atoms): 981 to 1,830 s each on 16 vCPUs (AMD EPYC).", "r²SCAN relaxation of the stack in our DFT code, 10 runs (224 atoms): 171 to 365 s each on 16 vCPUs (AMD EPYC, Intel Xeon)."]}